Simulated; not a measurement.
{"formula": "SrCu3Se3", "space_group": "R-3", "property": "Bader charges", "method": {"name": "r²SCAN, with Bader's analysis of the density", "program": "our DFT code", "known_error": "In our tests on over 100 crystals, our DFT code's and VASP's mean charges of an element differed by 0.01 e in the median, and by about 0.3 e at most, in perchlorates, where our DFT code's match a calculation with all the electrons."}, "notes": ["A Bader charge is not an oxidation state: in a salt it's usually smaller, and in an alloy it also counts how the atoms share the space.", "Our own script averages the atoms' charges, and gives any maximum of the density on a bond between two like atoms of a non-metal or metalloid to those atoms.", "Electrons between the atoms, as in an electride, count as an atom's unless the density has a maximum there."], "structure": {"cell": {"a": 6.973, "c": 21.604}, "sites": [["Sr", "6c", 0, 0, 0.1665], ["Cu", "18f", 0.0017, 0.3425, 0.6264], ["Se", "18f", 0.0009, 0.3271, 0.4083]], "relaxed_in": "r²SCAN", "starting_structure": "a calculated one from the Alexandria database"}, "values": {"mean_charges_e": {"Sr": 1.47, "Cu": 0.42, "Se": -0.91}, "mean_basin_volumes_Å3": {"Sr": 18.9, "Cu": 14.3, "Se": 29.7}}, "ground_state": {"method": "r²SCAN", "program": "our DFT code", "energy_above_hull_meV_per_atom": 54, "magnetic_order": "none"}, "run_times": {"this_property": ["Our DFT code, r²SCAN single point with Bader charges (14 atoms, 320 k-points): 26 s on 16 vCPUs (Intel Xeon)."]}}